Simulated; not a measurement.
{"formula": "Zr6Zn23Si", "space_group": "Fm-3m", "property": "relaxed structure and formation energy", "method": {"name": "r²SCAN", "program": "dft", "known_error": "On alloys and other crystals with few anions or none in our tests, it missed measured formation enthalpies by 0.05 eV per atom and volumes by 1.5% on average. Its competing phases and elements may have used any of our builds. Put on one zero, their energies agreed within 0.13 meV per atom in nine of ten, but about one magnetic run in fifty ended in another state."}, "notes": ["A learned potential took the relaxation's first steps, and DFT finished it. No distortion of lower symmetry was looked for, except any that an order of spins or orbitals brings, so the crystal may be unstable against one.", "The hull is built from a list of measured and predicted phases of these elements, in the same method. Most of those were relaxed by a learned potential and then loosely by DFT, which in a few left the potential's cell as it was.", "In our tests the cohesive energies of 22 transition metals missed by 0.4 eV per atom on average, and a compound carries its elements' errors in proportion.", "A label such as Zn1 counts that element's sites, in the structure's order.", "The formation energy is relative to ω-Zr (lower in r²SCAN than its usual form), hcp Zn and diamond Si.", "Our list of phases has no other structure of this formula, so none was compared.", "The relaxed crystal is itself among the listed phases, one from the Materials Project."], "caution": "Some of these results are doubtful; see the notes after them.", "structure": {"cell": {"a": 12.271}, "sites": [["Zr", "24e", 0.2885, 0, 0], ["Zn", "4a", 0, 0, 0], ["Zn", "24d", 0, 0.25, 0.25], ["Zn", "32f", 0.1238, 0.1238, 0.1238], ["Zn", "32f", 0.3341, 0.3341, 0.3341], ["Si", "4b", 0.5, 0.5, 0.5]], "relaxed_in": "r²SCAN", "before_relaxation": {"source": "a calculated one from the Materials Project", "space_group": "Fm-3m", "cell": {"a": 12.284}, "sites": [["Zr", "24e", 0.2883, 0, 0], ["Zn", "4a", 0, 0, 0], ["Zn", "24d", 0, 0.25, 0.25], ["Zn", "32f", 0.124, 0.124, 0.124], ["Zn", "32f", 0.3344, 0.3344, 0.3344], ["Si", "4b", 0.5, 0.5, 0.5]]}}, "values": {"formation_energy_eV_per_atom": -0.339, "energy_above_hull_meV_per_atom": 0, "cohesive_energy_eV_per_atom": 2.76, "band_gap_eV": 0.0, "states_at_fermi_level_per_eV_per_atom": 0.24, "unenhanced_sommerfeld_coefficient_mJ_per_K2_per_mol_of_atoms": 0.57, "density_g_per_cm3": 7.47, "volume_Å3_per_atom": 15.4, "magnetic_order": "none", "dimensions_of_bonding": 3, "is_polar": false, "nearest_neighbours_Å": {"Zn–Zn": 2.5, "Zr–Si": 2.6}, "neighbours": {"Zr": "1 Si at 2.60 Å and 12 Zn (4 at 2.93, 4 at 2.95 and 4 at 3.10 Å)", "Zn1": "8 Zn at 2.63 Å [cube]", "Zn2": "8 Zn (4 at 2.50 and 4 at 2.67 Å) and 4 Zr at 3.10 Å [icosahedron]", "Zn3": "10 Zn (7 at 2.63 to 2.68 and 3 at 3.04 Å) and 3 Zr at 2.95 Å", "Zn4": "9 Zn (3 at 2.50, 3 at 2.68 and 3 at 2.92 Å) and 3 Zr at 2.93 Å [icosahedron]", "Si": "6 Zr at 2.60 Å [octahedron]"}, "shortest_distances_of_other_pairs_Å": {"Zn–Si": 3.53, "Zr–Zr": 3.67}, "lowest_mixture_of_other_formulas": [{"formula": "ZrZn4", "space_group": "Fm-3m", "share_of_atoms": 0.702, "formation_energy_eV_per_atom": -0.284, "structure_is_by_analogy": true}, {"formula": "Zr5Zn39", "space_group": "C2/m", "share_of_atoms": 0.232, "formation_energy_eV_per_atom": -0.203, "structure_is_from": "the Materials Project"}, {"formula": "ZrSi", "space_group": "Cmcm", "share_of_atoms": 0.067, "formation_energy_eV_per_atom": -0.98, "structure_is_from": "the Materials Project"}], "energy_above_that_mixture_meV_per_atom": -27}, "notes_on_the_results": {"notes": ["The states at the Fermi level are averaged over about 0.1 eV. Its bands overlap so little that this average may be what gives it most of them, so they and the Sommerfeld coefficient are only rough.", "No lower state came from starting with parallel or opposed spins.", "It has no gap, as the valence and conduction bands overlap, by at least 0.13 eV."]}, "run_times": {"relaxation_and_ground_state": ["The learned potential PET-MAD, first guess at the structure, which DFT may not use (30 atoms): 11 s on 4 vCPUs (AMD EPYC).", "r²SCAN single point, 5 runs (30 atoms): from 13 s (4×4×4 k-mesh, light settings) to 39 s (4×4×4 k-mesh, spin-polarised, light settings) on 4 vCPUs (Intel Xeon), summing to 2.2 min.", "r²SCAN single point, 6 runs: from 12 s (30 atoms, 6×6×6 k-mesh) to 29 s (30 atoms, 4×4×4 k-mesh, spin-polarised, light settings) on 16 vCPUs (Intel Xeon), summing to 2.3 min.", "r²SCAN relaxation, 2 runs (30 atoms, 3 steps): 6 s (4×4×4 k-mesh) and 10 s (5×5×5 k-mesh) on 16 vCPUs (Intel Xeon).", "r²SCAN single point with band energies, 4 runs (30 atoms, 5×5×5 k-mesh): from 9 s (bands at 21 k-points) to 31 s (bands at 73 k-points) on 16 vCPUs, summing to 62 s.", "Together these used 67 vCPU-minutes."]}}